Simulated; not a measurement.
{"formula": "Mn2SnF6", "space_group": "C2/m", "property": "Bader charges", "method": {"name": "r²SCAN+U (U = 1.7 eV on Mn), with Bader's analysis of the density", "program": "our DFT code", "known_error": "In our tests on over 100 crystals, our DFT code's and VASP's mean charges of an element differed by 0.01 e in the median, and by about 0.3 e at most, in perchlorates, where our DFT code's match a calculation with all the electrons."}, "notes": ["A Bader charge is not an oxidation state: in a salt it's usually smaller, and in an alloy it also counts how the atoms share the space.", "Our own script averages the atoms' charges, and gives any maximum of the density on a bond between two like atoms of a non-metal or metalloid to those atoms.", "The values leave out spin–orbit coupling.", "The remaining notes are on the crystal's structure and ground state.", "In our tests on five chlorides and bromides, the gap in r²SCAN with a U was up to 1.5 eV too narrow. We have tested no fluoride, whose gap may be several eV too narrow.", "r²SCAN+U can choose the wrong magnetic order, or give one to a crystal that really has none."], "values": {"mean_charges_e": {"Mn": 1.65, "Sn": 1.69, "F": -0.83}, "mean_basin_volumes_Å3": {"Mn": 10.4, "Sn": 20.5, "F": 16.4}}, "structure": {"cell": {"a": 10.72, "b": 4.071, "c": 7.419, "beta": 118.6}, "sites": [["Mn", "4i", 0.1752, 0, 0.6052], ["Sn", "2a", 0, 0, 0], ["F", "4i", 0.0141, 0, 0.6881], ["F", "4i", 0.2821, 0, 0.4108], ["F", "4i", 0.352, 0, 0.8933]], "relaxed_in": "r²SCAN+U (U = 1.7 eV on Mn)", "starting_structure": "a calculated one from the Alexandria database"}, "ground_state": {"method": "r²SCAN+U", "program": "our DFT code", "energy_above_hull_meV_per_atom": 75, "magnetic_order": "antiferromagnetic"}, "run_times": {"this_property": ["Our DFT code, r²SCAN+U single point with Bader charges (18 atoms, 144 k-points, spin-polarised): 80 s on 16 vCPUs (Intel Xeon)."]}}